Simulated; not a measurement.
{"formula": "Hg3SnTe2F6", "space_group": "P-3m1", "property": "refractive index and optical absorption", "method": {"name": "r²SCAN+rVV10 by independent particles, moved to HSE06's gap, without excitons, local fields, phonons or spin–orbit coupling", "program": "dft", "known_error": "In our tests on 54 crystals with direct gaps over 1.2 eV, it missed the refractive index measured below the gap by 3% on average, while Abbe numbers were about a quarter too high, and absorption near the edge was often only half the measured."}, "notes": ["Local fields would lower the index and the absorption most for light polarised perpendicular to its layers. In our tests on four layered semiconductors, that index less the one within the layers was 0.2 to 0.6 too high, so a large birefringence may be half the real one, and a small one many times too small or of the wrong sign.", "The onsets share the error of HSE06's gap. In our tests on 150 semiconductors to which it gave 1 to 4 eV, HSE06 missed the measured gap by 0.3 eV on average, and was up to about 1 eV too narrow in ionic ones.", "Coordinates of k are in the reciprocal axes of the conventional cell.", "The remaining notes are on the crystal's structure and ground state.", "The gap of a halide in r²SCAN+rVV10 is typically 25 to 35% too narrow, by our tests.", "With spin–orbit coupling a gap in r²SCAN+rVV10 is usually too narrow, so it needn't be nearer the real one than the gap without."], "caution": "Some of these results are doubtful; see the notes after them.", "structure": {"cell": {"a": 7.897, "c": 4.661}, "sites": [["Hg", "3e", 0.5, 0, 0], ["Sn", "1b", 0, 0, 0.5], ["Te", "2d", "1/3", "2/3", 0.2942], ["F", "6i", 0.1201, 0.8799, 0.2648]], "relaxed_in": "r²SCAN+rVV10", "starting_structure": "a calculated one, made by putting other elements into a structure from the Materials Project or the Crystallography Open Database and relaxing it with the learned potential PET-OMat"}, "values": {"refractive_index_at_long_wavelengths": 2.3, "electronic_permittivity": 5.3, "refractive_index_at_589_nm": 2.49, "refractive_index_at_589_nm_by_polarisation": {"across c": 2.53, "along c": 2.41}, "birefringence_at_long_wavelengths": 0.1, "birefringence_at_589_nm": 0.119, "abbe_number": 8.9, "onset_of_direct_absorption_at_1_per_μm_eV": 3.55, "onset_above_band_gap_eV": 0.21, "onset_of_direct_absorption_at_10_per_μm_eV": 3.61, "direct_absorption_at_589_nm_per_μm": 0, "efficiency_of_an_ideal_solar_cell_0.5_μm_thick_by_direct_absorption_percent": 1.0}, "ground_state": {"method": "r²SCAN+rVV10", "program": "dft", "energy_above_hull_meV_per_atom": 52, "magnetic_order": "none"}, "notes_on_the_results": {"notes": ["Every transition is moved up by 0.50 eV, which makes the least direct gap 3.55 eV, as in HSE06. The band gap in HSE06 is 3.34 eV, and without phonons nothing is absorbed between the two.", "The transition across r²SCAN+rVV10's least direct gap, at a point near k = (0, 0, 0.04), is allowed: its Kane energy 2|p|²/m is 2.72 eV, as a mean over polarisations (0.00 across c and 8.2 along c). Another strong transition lies only 0.09 eV higher, and isn't counted.", "The polarisations' onsets lie close together: their spread, from where one reaches 1 per μm to where all do, is 0.03 eV.", "Up to 11 eV, the mean ε₂, smoothed by 0.1 eV, has peaks of 12 at 4.1 eV, 14 at 4.6 eV, 3.7 at 7.0 eV and 2.2 at 10.2 eV.", "Spin–orbit coupling, which is left out, narrows the least direct gap by 0.15 eV, and may move the onsets by as much.", "The remaining notes are on the crystal's structure and ground state.", "The crystal's relaxation moved far from the starting structure.", "The crystal lies 52 meV per atom above another structure of this formula, one from Alexandria in space group C2/m."]}, "run_times": {"this_property": ["HSE06 single point with band energies (12 atoms, 36 k-points, bands at 6 k-points): 32 s on 16 vCPUs (Intel Xeon).", "r²SCAN+rVV10 single point with independent-particle optics (12 atoms, 72 k-points, 123 bands, k·p interpolation between the k-points): 60 s on 4 vCPUs (Intel Xeon).", "r²SCAN+rVV10 single point with independent-particle optics (12 atoms, 72 k-points, 1 k-point for the optics, 23 empty bands): 30 s on 4 vCPUs (Intel Xeon).", "Together these used 15 vCPU-minutes."]}}